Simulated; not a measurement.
{"formula": "Hf4InAlN2", "space_group": "P-6m2", "property": "relaxed structure and formation energy", "method": {"name": "r²SCAN", "program": "dft", "known_error": "On compounds other than oxides and halides in our tests, it missed measured formation enthalpies by 0.06 eV per atom and volumes by 1.6% on average. Its competing phases and elements may have used any of our builds. Put on one zero, their energies agreed within 0.13 meV per atom in nine of ten, but about one magnetic run in fifty ended in another state."}, "notes": ["A learned potential took the relaxation's first steps, and DFT finished it. No distortion of lower symmetry was looked for, except any that an order of spins or orbitals brings, so the crystal may be unstable against one.", "The values with spin–orbit coupling rest on a further run, with no atom moved. All the others leave it out.", "The hull is built from a list of measured and predicted phases of these elements, in the same method. Most of those were relaxed by a learned potential and then loosely by DFT, which in a few left the potential's cell as it was.", "In our tests the cohesive energies of 22 transition metals missed by 0.4 eV per atom on average, and a compound carries its elements' errors in proportion.", "The states at the Fermi level are averaged over about 0.1 eV.", "A label such as Hf1 counts that element's sites, in the structure's order.", "Our list of phases has no other structure of this formula, so none was compared."], "structure": {"cell": {"a": 3.211, "c": 14.502}, "sites": [["Hf", "2g", 0, 0, 0.3436], ["Hf", "2h", "1/3", "2/3", 0.1695], ["In", "1a", 0, 0, 0], ["Al", "1d", "1/3", "2/3", 0.5], ["N", "2i", "2/3", "1/3", 0.2559]], "relaxed_in": "r²SCAN", "before_relaxation": {"source": "a calculated one from the Open Quantum Materials Database", "space_group": "P-6m2", "cell": {"a": 3.219, "c": 14.501}, "sites": [["Hf", "2g", 0, 0, 0.3434], ["Hf", "2h", "1/3", "2/3", 0.1698], ["In", "1a", 0, 0, 0], ["Al", "1d", "1/3", "2/3", 0.5], ["N", "2i", "2/3", "1/3", 0.256]]}}, "values": {"formation_energy_eV_per_atom": -1.151, "energy_above_hull_meV_per_atom": 19, "cohesive_energy_eV_per_atom": 6.28, "band_gap_eV": 0.0, "states_at_fermi_level_per_eV_per_atom": 0.31, "unenhanced_sommerfeld_coefficient_mJ_per_K2_per_mol_of_atoms": 0.74, "density_g_per_cm3": 11.34, "volume_Å3_per_atom": 16.18, "magnetic_order": "none", "formation_energy_with_spin_orbit_eV_per_atom": -1.153, "band_gap_with_spin_orbit_eV": 0.0, "states_at_fermi_level_with_spin_orbit_per_eV_per_atom": 0.32, "dimensions_of_bonding": 3, "is_polar": false, "nearest_neighbours_Å": {"Hf–N": 2.24, "Hf–Al": 2.93, "Hf–In": 3.08}, "neighbours": {"Hf1": "3 N at 2.25 Å, 3 Al at 2.93 Å and 9 Hf (3 at 3.13 and 6 at 3.21 Å)", "Hf2": "3 N at 2.24 Å, 3 In at 3.08 Å and 9 Hf (3 at 3.13 and 6 at 3.21 Å)", "In": "6 Hf at 3.08 Å and 6 In at 3.21 Å [anticuboctahedron]", "Al": "6 Hf at 2.93 Å and 6 Al at 3.21 Å [anticuboctahedron]", "N": "6 Hf (3 at 2.24 and 3 at 2.25 Å) [NHf₆ octahedron]"}, "lowest_mixture_of_other_formulas": [{"formula": "Hf2InN", "space_group": "P6_3/mmc", "share_of_atoms": 0.5, "formation_energy_eV_per_atom": -1.136, "structure_is_by_analogy": true}, {"formula": "Hf3AlN", "space_group": "Cmcm", "share_of_atoms": 0.208, "formation_energy_eV_per_atom": -1.051, "structure_is_from": "the Materials Project"}, {"formula": "HfN", "space_group": "P6_3/mmc", "share_of_atoms": 0.167, "formation_energy_eV_per_atom": -1.918, "structure_is_from": "OQMD"}, {"formula": "HfAl2", "space_group": "P6_3/mmc", "share_of_atoms": 0.125, "formation_energy_eV_per_atom": -0.512, "structure_is_from": "the Materials Project"}], "energy_above_that_mixture_meV_per_atom": 19}, "notes_on_the_results": {"notes": ["Through its 3 N, each Hf shares edges with 3 Hf, and corners with 9 Hf (Hf–N–Hf 91 to 180°). That count leaves out In and Al.", "The formation energy is relative to hcp Hf, tetragonal In, fcc Al and N₂ molecules.", "The HfN in the mixture lies 39 meV per atom below a measured form, which is in space group Fm-3m (COD 1539063).", "No lower state came from starting with parallel spins."]}, "run_times": {"relaxation_and_ground_state": ["The learned potential PET-MAD, first guess at the structure, which DFT may not use (8 atoms): 13 s on 4 vCPUs (AMD EPYC).", "r²SCAN single point, 5 runs (8 atoms): from 11 s (363 k-points, light settings) to 23 s (900 k-points) on 4 vCPUs (AMD EPYC), summing to 90 s.", "r²SCAN relaxation (8 atoms, 432 k-points, 6 steps): 26 s on 4 vCPUs (AMD EPYC).", "r²SCAN relaxation (8 atoms, 900 k-points, 4 steps): 15 s on 16 vCPUs (AMD EPYC).", "r²SCAN single point with band energies (8 atoms, 432 k-points, bands at 150 k-points): 37 s on 4 vCPUs (AMD EPYC).", "r²SCAN single point with density of states (8 atoms, 162 k-points, 1,296-point k-mesh for the density of states): 27 s on 4 vCPUs (AMD EPYC).", "r²SCAN+SOC single point with density of states (8 atoms, 162 k-points, 1,296-point k-mesh for the density of states): 19 s on 16 vCPUs (AMD EPYC).", "Together these used 22 vCPU-minutes."]}}